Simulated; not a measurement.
{"property": "hyperfine couplings of a paramagnetic defect, as ESR and ENDOR would see them", "host": "wurtzite GaN", "formula": "GaN", "defect": "Fe on a site of Ga next to a vacancy of N", "symbol": "Fe_Ga–v_N", "charge": 2, "spin_S": "2", "method": "Every coupling is calculated by DFT, and not measured, in the plane-wave PAW program VASP 6.6.1 (a patched build), with the tensors as in Szász, Hornos, Marsman and Gali (Phys. Rev. B 88, 075202). Each is under its method's name: the screened hybrid HSE06; DD-PBE0, an unscreened hybrid with a share of 1/ε∞ = 0.184 of exact exchange (with ε∞ from r²SCAN in our DFT code); the meta-GGA r²SCAN; or the GGA PBEsol. With less exact exchange a trapped carrier tends to spread further. The cell has 156 sites, on r²SCAN's lattice from our DFT code, with the Γ point alone, a cutoff of 405 eV and the PAW files Fe_pv, Ga_d_GW and N. The starting structure and the spin came from an earlier search over sites, shapes and spins, in r²SCAN and HSE06 in our DFT code. HSE06 relaxed it at that spin, aiming at forces under 0.05 eV/Å. Each method was then made self-consistent at that one structure and spin, from HSE06's orbitals. To show the one k-point's error, which is probably smaller in the hybrids, PBEsol was also run on a 2×2×2 Monkhorst–Pack mesh. The contact term includes VASP's perturbative term for the core's polarisation at Fe and N, which VASP finds with a GGA's potential in every method. It leaves out the frozen core's polarisation at Ga. No zero-field splitting is given, since this method can't give one for spins on heavier atoms or on separate anions. The calculation is scalar-relativistic, with no spin–orbit coupling, and so has no g shift and no orbital term. It has no vibrations either. Nuclear spins, moments and abundances are from EasySpin's table, after Stone (IAEA INDC(NDS)-0658 and 0650).", "lab_check": "For transition-metal guests' own nuclei, the method missed its check against 28 measured couplings: HSE06's median error in a coupling's size was 39%, with 8 within 30%. DD-PBE0's was 39%, r²SCAN's 51% and PBEsol's 48%. Even the 16 d³ and d⁵ ions of V to Fe, which have little orbital moment, were all too small in size in HSE06, by 30 to 57%. The 5 d⁷ and d⁸ ions of Co, Ni and Cu, whose orbital term is left out, were all too large, by 15 to 216%. For nuclei other than transition-metal guests' own, the method passed its check against 73 measured couplings of 45 centres: HSE06's median error in a coupling's size was 7%, with 65 within 30%. DD-PBE0's was 7%, r²SCAN's 10% and PBEsol's 19%. HSE06's median error in 16 measured quadrupole couplings' sizes was 8%, and 58 of 71 centres had the point group of their source's model. Signs weren't checked, and many of the measured values were read from abstracts or from others' tables. Another 8 measured centres have no finished calculation.", "known_error": "In tests in HSE06 on a few centres, the largest coupling of the atom with the most spin changed by up to 7% in a cell twice as large (5 centres, in SiC, AlN, Si₃N₄ and HfO₂), by up to 3% with a higher cutoff and finer grids (9 centres), and by under 1% when relaxed further (10). In the first two of those tests, weaker couplings changed by up to 11% and 6%. All of those were at the Γ point. For five more centres in smaller cells of InGaZnO₄, In₂O₃ and ZnO, three of them at a mean-value point, the higher cutoff and finer grids changed none by over 4%. In narrower gaps the spin reaches further, and the errors are larger: for Se⁺ in Si, in PBEsol, 512 sites on a mesh changed the nearest Si's coupling by about 20%, and a weaker one by over a factor of two. Each PAW file was tested on a few small radicals or free ions, against all-electron X2C in PySCF in the same functional, with the coupling's operator by our own code. Each isotope below has VASP's error in a for the worst test with s-like spin, and for the worst with pure p or d spin, whose a comes from polarisation alone, where there was such a test. Those errors are percentages of the all-electron HSE06 value, and a positive one lies on the side away from zero. With p or d spin, much of r²SCAN's and PBEsol's difference from HSE06 in a is this error in the core's treatment, so b and the atoms' spins compare the functionals more fairly. The field gradients weren't tested in that way. Quadrupole couplings of B, Zn, Ga, Ge and In may be somewhat off. Searching 61 defects again, with three times the random moves, found a lower state at 7 of their 183 stable charges (4%).", "definitions": "Couplings are for H = S·A·I, with the state's whole spin S, and include the sign of the isotope's magnetic moment. The isotropic part a is the contact term. The axial part b is half of the dipolar principal value of largest size, so an axial tensor has a + 2b along its axis and a − b across it. At g = 2, 28.0 MHz splits a line by 1 mT. Vzz is the electric field gradient's principal value of largest size, and η is |Vxx − Vyy|/|Vzz|. In the methods other than HSE06, b and Vzz are from the principal values whose axes lie nearest to HSE06's. An atom's spin is the net spin, in electrons, of all the space that is nearer to it than to any other atom, so a vacancy's is shared among its neighbours. The parts by angular momentum are those within its PAW sphere, which misses much of a diffuse orbital and can take in some of a neighbour's. Places are in Å from the defect's middle. They and the axes are in the Cartesian frame of the primitive cell below. A small v is a vacancy.", "notes": ["Spin lies in the d shell of Fe. Except in high-spin d⁵ and octahedral d³, the missing orbital term can change its couplings by up to a factor of three, or even their sign."], "structure_in_HSE06": {"in_words": "One Fe lies on a 4-fold site of Ga, with 3 N at 1.93 Å. A 4-fold site of N is empty, 2.15 Å from the Fe.", "atoms_as_element_x_y_z_spin": ["Fe 0.00 -1.01 0.35 3.75", "N -1.63 -1.74 -0.38 0.12", "N 1.63 -1.74 -0.38 0.12", "N 0.00 -0.81 2.27 0.12", "Ga 1.87 2.07 0.40 -0.05", "Ga -1.87 2.07 0.40 -0.05", "Ga 0.00 0.99 -2.71 -0.04"]}, "spin_on_all_atoms_by_element": {"HSE06": {"Fe": 3.75, "Ga": -0.08, "N": 0.33}, "DD-PBE0": {"Fe": 3.7, "Ga": -0.07, "N": 0.37}, "r²SCAN": {"Fe": 3.67, "Ga": -0.09, "N": 0.42}, "PBEsol": {"Fe": 3.51, "Ga": -0.04, "N": 0.53}, "PBEsol on the mesh": {"Fe": 3.5, "Ga": -0.02, "N": 0.52}}, "isotopes": {"⁵⁷Fe": {"I": "1/2", "γ/2π_MHz/T": 1.379, "natural_abundance_percent": 2.119, "tests_on_radicals": {"with pure d spin": {"all_electron_a_in_HSE06_MHz": -40.0, "VASP's_error_percent": {"HSE06": -3, "r²SCAN": 23, "PBEsol": 2}}}}, "⁶⁹Ga": {"I": "3/2", "γ/2π_MHz/T": 10.248, "Q_barn": 0.171, "natural_abundance_percent": 60.108, "tests_on_radicals": {"with s-like spin": {"all_electron_a_in_HSE06_MHz": 1783, "VASP's_error_percent": {"HSE06": -1, "r²SCAN": -3, "PBEsol": 0}}, "with pure p spin": {"all_electron_a_in_HSE06_MHz": -310, "VASP's_error_percent": {"HSE06": 22, "r²SCAN": 31, "PBEsol": 5}}, "VASP's_error_in_b_in_HSE06_percent": -2}}, "¹⁴N": {"I": "1", "γ/2π_MHz/T": 3.078, "Q_barn": 0.02044, "natural_abundance_percent": 99.632, "tests_on_radicals": {"with s-like spin": {"all_electron_a_in_HSE06_MHz": 127, "VASP's_error_percent": {"HSE06": 2, "r²SCAN": 13, "PBEsol": 5}}, "with pure p spin": {"all_electron_a_in_HSE06_MHz": 26.2, "VASP's_error_percent": {"HSE06": 6, "r²SCAN": 67, "PBEsol": 22}}, "VASP's_error_in_b_in_HSE06_percent": 3}}}, "about_the_shells": "No symmetry was imposed on the runs. The approximate point group has those of the crystal's operations that keep the nearby atoms within 0.07 Å (0.2 Å in a flexible network, if its bonds match), and the main spins and their couplings within 15%, in HSE06 or on a mesh if one was run. Spins and tensors are averaged over it, since the supercell and its k-point often have less symmetry than the defect. Where they split like nuclei by more than that, the group found is too low. A shell is the nuclei of one element that lie about as far from the defect's middle and whose principal values match within about 5% of the largest, by symmetry or by chance. Its values are their mean, and its place, neighbours and axis are those of one of them. Only the defect's own atoms, those with the most spin and the most strongly coupled are given, and none that lies nearly as close to the defect's image in the next cell. The values are for one frozen structure, whose spin can be gathered on fewer atoms than ESR finds. A real centre that hops or tunnels between like distortions shows their average, and one on another of the host's sites may differ.", "approximate_point_group": "Cs", "shells": [{"nucleus": "⁵⁷Fe", "count": 1, "role": "the defect's own and the one with the most spin in HSE06", "place_Å": "0.00 -1.01 0.35", "neighbours": "3 N at 1.93 Å", "spin_on_each_atom": {"HSE06": 3.753, "DD-PBE0": 3.704, "r²SCAN": 3.67, "PBEsol": 3.512, "PBEsol on the mesh": 3.501}, "spin_in_its_sphere_in_HSE06": {"s": 0.018, "p": 0.064, "d": 3.653}, "isotropic_a_MHz": {"HSE06": -16.4, "DD-PBE0": -14.9, "r²SCAN": -9.06, "PBEsol": -9.54, "PBEsol on the mesh": -9.55}, "core's_part_of_a_in_HSE06_MHz": -31.4, "axial_b_MHz": {"HSE06": -3.49, "DD-PBE0": -3.38, "r²SCAN": -2.83, "PBEsol": -2.88, "PBEsol on the mesh": -3.05}, "principal_values_in_HSE06_MHz": [-23.4, -13.0, -12.8], "axis_of_b_in_HSE06": "0.00 0.95 -0.32"}, {"nucleus": "⁶⁹Ga", "count": 1, "place_Å": "0.00 1.01 2.88", "from_the_nearest_atom_with_the_most_spin_Å": 3.24, "neighbours": "4 N at 1.92 to 1.95 Å", "spin_on_each_atom": {"HSE06": 0.008, "DD-PBE0": 0.009, "r²SCAN": 0.011, "PBEsol": 0.014, "PBEsol on the mesh": 0.014}, "spin_in_its_sphere_in_HSE06": {"s": 0.003, "p": 0.006, "d": 0.003}, "isotropic_a_MHz": {"HSE06": 14.9, "DD-PBE0": 15.9, "r²SCAN": 16.2, "PBEsol": 19.2, "PBEsol on the mesh": 19.3}, "axial_b_MHz": {"HSE06": 1.24, "DD-PBE0": 1.35, "r²SCAN": 1.48, "PBEsol": 1.79, "PBEsol on the mesh": 1.74}, "principal_values_in_HSE06_MHz": [17.4, 13.9, 13.5], "axis_of_b_in_HSE06": "0.00 0.93 0.38", "quadrupole_coupling_eQVzz/h_MHz": {"HSE06": 7.46, "DD-PBE0": 7.19, "r²SCAN": 6.4, "PBEsol": 5.91, "PBEsol on the mesh": 6.1}, "η_in_HSE06": 0.94}, {"nucleus": "⁶⁹Ga", "count": 2, "place_Å": "3.20 -0.84 0.30", "from_the_nearest_atom_with_the_most_spin_Å": 3.21, "neighbours": "4 N at 1.93 to 1.96 Å", "spin_on_each_atom": {"HSE06": 0.011, "DD-PBE0": 0.012, "r²SCAN": 0.013, "PBEsol": 0.016, "PBEsol on the mesh": 0.017}, "spin_in_its_sphere_in_HSE06": {"s": 0.003, "p": 0.006, "d": 0.004}, "isotropic_a_MHz": {"HSE06": 14.1, "DD-PBE0": 15.1, "r²SCAN": 15.6, "PBEsol": 18.8, "PBEsol on the mesh": 19.5}, "axial_b_MHz": {"HSE06": 1.29, "DD-PBE0": 1.38, "r²SCAN": 1.47, "PBEsol": 1.73, "PBEsol on the mesh": 1.68}, "principal_values_in_HSE06_MHz": [16.7, 13.2, 12.4], "axis_of_b_in_HSE06": "0.85 0.43 0.30", "quadrupole_coupling_eQVzz/h_MHz": {"HSE06": 7.93, "DD-PBE0": 7.68, "r²SCAN": 6.98, "PBEsol": 6.59, "PBEsol on the mesh": 6.61}, "η_in_HSE06": 0.2}, {"nucleus": "⁶⁹Ga", "count": 2, "place_Å": "1.62 -1.76 -2.31", "from_the_nearest_atom_with_the_most_spin_Å": 3.2, "neighbours": "4 N at 1.94 to 1.96 Å", "spin_on_each_atom": {"HSE06": 0.01, "DD-PBE0": 0.011, "r²SCAN": 0.011, "PBEsol": 0.014, "PBEsol on the mesh": 0.014}, "spin_in_its_sphere_in_HSE06": {"s": 0.003, "p": 0.006, "d": 0.003}, "isotropic_a_MHz": {"HSE06": 12.6, "DD-PBE0": 13.5, "r²SCAN": 14.0, "PBEsol": 16.8, "PBEsol on the mesh": 17.3}, "axial_b_MHz": {"HSE06": 1.31, "DD-PBE0": 1.4, "r²SCAN": 1.48, "PBEsol": 1.74, "PBEsol on the mesh": 1.71}, "principal_values_in_HSE06_MHz": [15.2, 11.7, 10.9], "axis_of_b_in_HSE06": "-0.06 0.02 1.00", "quadrupole_coupling_eQVzz/h_MHz": {"HSE06": 5.94, "DD-PBE0": 5.71, "r²SCAN": 5.14, "PBEsol": 4.66, "PBEsol on the mesh": 4.64}, "η_in_HSE06": 0.95}, {"nucleus": "⁶⁹Ga", "count": 2, "place_Å": "1.60 -3.59 0.28", "from_the_nearest_atom_with_the_most_spin_Å": 3.03, "neighbours": "4 N at 1.94 to 1.97 Å", "spin_on_each_atom": {"HSE06": 0.006, "DD-PBE0": 0.007, "r²SCAN": 0.008, "PBEsol": 0.01, "PBEsol on the mesh": 0.011}, "spin_in_its_sphere_in_HSE06": {"s": 0.002, "p": 0.004, "d": 0.003}, "isotropic_a_MHz": {"HSE06": 8.64, "DD-PBE0": 9.12, "r²SCAN": 8.44, "PBEsol": 10.3, "PBEsol on the mesh": 10.9}, "axial_b_MHz": {"HSE06": 1.08, "DD-PBE0": 1.15, "r²SCAN": 1.17, "PBEsol": 1.46, "PBEsol on the mesh": 1.42}, "principal_values_in_HSE06_MHz": [10.8, 7.89, 7.22], "axis_of_b_in_HSE06": "-0.19 0.95 -0.23", "quadrupole_coupling_eQVzz/h_MHz": {"HSE06": 6.06, "DD-PBE0": 6.27, "r²SCAN": 6.56, "PBEsol": 7.22, "PBEsol on the mesh": 7.05}, "η_in_HSE06": 0.78}, {"nucleus": "⁶⁹Ga", "count": 2, "place_Å": "1.60 -1.74 2.89", "from_the_nearest_atom_with_the_most_spin_Å": 3.09, "neighbours": "4 N at 1.94 to 1.96 Å", "spin_on_each_atom": {"HSE06": 0.008, "DD-PBE0": 0.009, "r²SCAN": 0.009, "PBEsol": 0.012, "PBEsol on the mesh": 0.012}, "spin_in_its_sphere_in_HSE06": {"s": 0.002, "p": 0.005, "d": 0.003}, "isotropic_a_MHz": {"HSE06": 7.89, "DD-PBE0": 8.46, "r²SCAN": 8.39, "PBEsol": 10.3, "PBEsol on the mesh": 10.9}, "axial_b_MHz": {"HSE06": 1.11, "DD-PBE0": 1.18, "r²SCAN": 1.22, "PBEsol": 1.43, "PBEsol on the mesh": 1.41}, "principal_values_in_HSE06_MHz": [10.1, 7.2, 6.34], "axis_of_b_in_HSE06": "0.79 -0.44 0.43", "quadrupole_coupling_eQVzz/h_MHz": {"HSE06": 4.53, "DD-PBE0": 4.74, "r²SCAN": 5.08, "PBEsol": 5.59, "PBEsol on the mesh": 5.4}, "η_in_HSE06": 0.24}, {"nucleus": "⁶⁹Ga", "count": 1, "place_Å": "0.00 0.99 -2.71", "from_the_nearest_atom_with_the_most_spin_Å": 3.66, "neighbours": "3 N at 1.87 to 1.88 Å", "spin_on_each_atom": {"HSE06": -0.043, "DD-PBE0": -0.043, "r²SCAN": -0.047, "PBEsol": -0.045, "PBEsol on the mesh": -0.043}, "spin_in_its_sphere_in_HSE06": {"s": 0.001, "p": -0.006, "d": -0.002}, "isotropic_a_MHz": {"HSE06": 4.3, "DD-PBE0": 3.84, "r²SCAN": 3.98, "PBEsol": 1.22, "PBEsol on the mesh": 1.55}, "axial_b_MHz": {"HSE06": -1.02, "DD-PBE0": -1.08, "r²SCAN": -1.36, "PBEsol": -1.36, "PBEsol on the mesh": -1.32}, "principal_values_in_HSE06_MHz": [5.52, 5.12, 2.25], "axis_of_b_in_HSE06": "0.00 0.15 0.99", "quadrupole_coupling_eQVzz/h_MHz": {"HSE06": 104, "DD-PBE0": 103, "r²SCAN": 99.9, "PBEsol": 98.6, "PBEsol on the mesh": 98.6}, "η_in_HSE06": 0.04}, {"nucleus": "¹⁴N", "count": 1, "place_Å": "0.00 -0.81 2.27", "from_the_nearest_atom_with_the_most_spin_Å": 1.93, "neighbours": "3 Ga at 1.92 to 1.96 Å and 1 Fe at 1.93 Å", "spin_on_each_atom": {"HSE06": 0.12, "DD-PBE0": 0.131, "r²SCAN": 0.151, "PBEsol": 0.17, "PBEsol on the mesh": 0.166}, "spin_in_its_sphere_in_HSE06": {"s": 0.005, "p": 0.066}, "isotropic_a_MHz": {"HSE06": 3.4, "DD-PBE0": 3.37, "r²SCAN": 5.09, "PBEsol": 3.08, "PBEsol on the mesh": 3.3}, "core's_part_of_a_in_HSE06_MHz": -1.3, "axial_b_MHz": {"HSE06": 0.7, "DD-PBE0": 0.74, "r²SCAN": 0.83, "PBEsol": 0.79, "PBEsol on the mesh": 0.77}, "principal_values_in_HSE06_MHz": [4.81, 2.87, 2.52], "axis_of_b_in_HSE06": "0.00 0.20 0.98", "quadrupole_coupling_eQVzz/h_MHz": {"HSE06": -0.88, "DD-PBE0": -0.84, "r²SCAN": -0.78, "PBEsol": -0.75, "PBEsol on the mesh": -0.76}, "η_in_HSE06": 0.33}], "agreement_between_methods": {"about": "Each is against HSE06. The overlap is 1 − Σ|s − s′|/Σ(|s| + |s′|) over all atoms, and is 1 where their spins are the same. The counts and the mean are over the shells above that have a principal value of 5 MHz or more in HSE06, and the mean is of the changes' sizes, in the principal value whose axis lies nearest to that of HSE06's largest.", "DD-PBE0": {"overlap_of_the_atoms'_spins": 0.99, "shells_with_the_same_sign_of_a": "7 of 7", "same_strongest_shell": true, "mean_change_in_the_largest_principal_value_percent": 7}, "r²SCAN": {"overlap_of_the_atoms'_spins": 0.97, "shells_with_the_same_sign_of_a": "7 of 7", "same_strongest_shell": false, "mean_change_in_the_largest_principal_value_percent": 11}, "PBEsol": {"overlap_of_the_atoms'_spins": 0.94, "shells_with_the_same_sign_of_a": "7 of 7", "same_strongest_shell": false, "mean_change_in_the_largest_principal_value_percent": 33}}, "host_crystal": {"space_group": "P6_3mc", "primitive_cell_Å": ["3.1839 0.0000 0.0000", "-1.5920 2.7574 0.0000", "0.0000 0.0000 5.1846"], "supercell_matrix": [[3, -1, 1], [-2, -3, 2], [1, -2, -2]], "nearest_image_Å": 12.6}, "run_times": ["a rough start in PBEsol or PBEsol+U, an HSE06 relaxation, and the couplings in HSE06 and then in the three other methods, and in PBEsol on a mesh, in VASP (155 atoms): 7,967 s on 32 vCPUs (Intel Xeon)."]}